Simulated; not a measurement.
{"formula": "SrMo2Ge2C", "space_group": "P4/mmm", "property": "orbital make-up of the electronic states", "method": {"name": "r²SCAN, with Löwdin's projections of the states", "program": "our DFT code", "known_error": "In our tests on 61 crystals, our DFT code and VASP agreed within 0.05 eV on a centre and 1 point on a share nine times in ten, but another choice of orbitals often changes a share by 10 to 60% of itself, and typically moves a centre by 0.1 eV, or by 0.3 for an early metal's d and 0.7 for a metal's p."}, "notes": ["Our DFT code projects the states on free atoms' orbitals, made orthogonal by Löwdin's method, and our own script averages over energy, so counts and shares are approximate.", "A shell's centre is the mean energy of the middle 80% of its filled states, over all its element's atoms, and its marks are the means around their 10% and 90% points. Its count includes its share of the bonds, so a formally empty shell has one too.", "Energies are from the Fermi level, and states are counted down to −17 eV. A shell may have gaps between its marks, so its centre is a mean and needn't be a level. Weight in a distant band can pull a mark far out, and the centre too.", "Densities of states are of both spins, and are converged to about 5%, except beside narrow peaks and in dips. Those at the Fermi level are averaged over about 0.1 eV, so beside a steep edge they take in its tail.", "The rest of the states lies in shells that aren't named, such as most elements' outer s, or in no orbital, as between the atoms. Most metals' empty p shells aren't projected on, so their neighbours' counts and shares take in part of that weight.", "The empty d shell of Sr is projected on for the shares, and not for the counts.", "The d shell of Sr is wide enough to take in part of the neighbours' states, so its weight at the Fermi level can be too high."], "structure": {"cell": {"a": 4.224, "c": 5.798}, "sites": [["Sr", "1a", 0, 0, 0], ["Mo", "2e", 0, 0.5, 0.5], ["Ge", "2h", 0.5, 0.5, 0.2229], ["C", "1b", 0, 0, 0.5]], "relaxed_in": "r²SCAN", "starting_structure": "a calculated one from the Alexandria database"}, "values": {"filled_shells": {"Mo 4d": {"electrons_per_atom": 5.3, "centre_eV": -2.89, "lower_mark_eV": -7.0, "upper_mark_eV": -0.6}, "Ge 4s": {"electrons_per_atom": 1.4, "centre_eV": -9.2, "lower_mark_eV": -10.4, "upper_mark_eV": -5.6}, "Ge 4p": {"electrons_per_atom": 3.0, "centre_eV": -3.15, "lower_mark_eV": -6.0, "upper_mark_eV": -1.3}, "C 2p": {"electrons_per_atom": 3.2, "centre_eV": -4.07, "lower_mark_eV": -5.7, "upper_mark_eV": -1.8}}, "states_at_the_fermi_level_per_eV_per_atom": 0.43, "mean_states_per_eV_per_atom_in_ranges_from_the_fermi_level": {"−1.5 to 0 eV": 0.5, "−0.3 to 0 eV": 0.39, "0 to 0.3 eV": 0.52, "0 to 1.5 eV": 0.56}, "shares_at_the_fermi_level_percent": {"Mo 4d": 72, "Ge 4p": 15, "Sr 4d": 5, "C 2p": 4, "Ge 4s": 2, "the rest": 2}, "states_at_the_fermi_level_per_eV_per_atom_of_its_element": {"Sr 4d": 0.12, "Mo 4d": 0.92, "Ge 4s": 0.024, "Ge 4p": 0.19, "C 2p": 0.11}}, "ground_state": {"method": "r²SCAN", "program": "our DFT code", "energy_above_hull_meV_per_atom": 74, "magnetic_order": "none"}, "notes_on_the_results": {"notes": ["Within 1.5 eV of the Fermi level the density of states, per eV and atom and averaged over about 0.1 eV, is highest (0.81) at +0.90 eV. Within 1.5 eV of the Fermi level it is lowest (0.35) at −0.35 eV."]}, "run_times": {"this_property": ["Our DFT code, r²SCAN single point with density of states, 2 runs (6 atoms, 486 k-points, 3,072-point k-mesh for the density of states): 34 to 37 s each on 4 vCPUs (AMD EPYC).", "Of these, the runs added for the analysis of the shells (methods run: r²SCAN) used 2.3 vCPU-minutes.", "Of these, the runs added for the analysis of the Fermi level (methods run: r²SCAN) used 2.5 vCPU-minutes.", "A calculation may also rest on runs that weren't added for it."]}}